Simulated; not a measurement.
{"formula": "CaAg3Ga2", "space_group": "P6/mmm", "property": "electric field gradients and quadrupole couplings", "method": {"name": "r²SCAN", "program": "dft", "known_error": "In our tests on 74 crystals, 83 quadrupole couplings of various elements lay typically 10% from the measured ones, and within 25% four times in five, though small ones can be far off."}, "notes": ["The gradients are for atoms at rest. Vzz is the tensor's principal value of largest size. A coupling is the size of eQVzz/h, for the isotope's tabulated quadrupole moment Q (Stone, IAEA, INDC(NDS)-0833, 2021)."], "caution": "Some of these results are doubtful; see the notes after them.", "values": {"sites": {"Ca": {"Vzz_1e21_V_per_m2": 0.67, "asymmetry": 0.0, "isotope": "43Ca", "quadrupole_coupling_size_MHz": 0.664, "highest_NQR_line_MHz": 0.142}, "Ag": {"Vzz_1e21_V_per_m2": 3.85, "asymmetry": 0.54}, "Ga": {"Vzz_1e21_V_per_m2": -6.23, "asymmetry": 0.0, "Vzz_axis": "along c", "isotope": "69Ga", "quadrupole_coupling_size_MHz": 25.8, "highest_NQR_line_MHz": 12.9}}}, "structure": {"cell": {"a": 5.661, "c": 4.286}, "sites": [["Ca", "1a", 0, 0, 0], ["Ag", "3g", 0.5, 0, 0.5], ["Ga", "2c", "1/3", "2/3", 0]], "relaxed_in": "r²SCAN", "starting_structure": "a calculated one from the Alexandria database"}, "ground_state": {"method": "r²SCAN", "program": "dft", "energy_above_hull_meV_per_atom": 73, "magnetic_order": "none"}, "notes_on_the_results": {"notes": ["By Löwdin's projections, Ga's p orbital along the axis of Vzz holds 0.99 electrons, and the two across it 0.82 each on average. These counts move charge from anions to cations, so they compare only between sites with like neighbours, and to about 0.03 electron. In our tests an imbalance of under 0.2 electron followed the gradient poorly.", "At Ca and Ag, a coarser mesh of k-points may change the gradient by up to a quarter, or by 0.04 × 10²¹ V/m² where it is small."]}, "run_times": {"this_property": ["r²SCAN single point with electric field gradients (6 atoms, 4,275 k-points): 8 s on 16 vCPUs (AMD EPYC).", "r²SCAN single point with electric field gradients (6 atoms, 1,815 k-points): 15 s on 4 vCPUs (AMD EPYC).", "r²SCAN single point (6 atoms, 972 k-points): 13 s on 4 vCPUs (Intel Xeon).", "Together these used 4.0 vCPU-minutes."]}}